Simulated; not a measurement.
{"formula": "BaSnOTe", "space_group": "Pnma", "property": "phonon spectrum", "method": {"name": "harmonic phonons by finite displacements in r²SCAN+rVV10", "program": "The DFT code for the forces and phonopy 4.13 for the interpolation, with our own scripts for the force constants and sums", "known_error": "In our tests of r²SCAN on insulators without moments, the highest optical frequency at Γ, without any longitudinal shift, was typically 1.3% from the measured one (91 crystals) and the entropy at 298 K 1.2% (62), with nine in ten within about 6 and 4%, but one soft polar mode was 30% too low."}, "notes": ["The force constants are from frozen waves at 8 distinct wavevectors, on a superlattice that is at least 9 Å across.", "The LO–TO splitting is from Born charges and ε∞ found by perturbation theory with r²SCAN.", "On a superlattice under 10 Å across the displacements may be off by 5% or more, since it has few of the long waves on which they rest.", "The sums over the modes are given whether or not the crystal survives to each temperature, and leave out anharmonicity and thermal expansion.", "An instability between the calculated wavevectors could be missed, as could a weak one to a uniform strain.", "The Debye temperature is that of a Debye spectrum with the same mean frequency, and can lie far from the usual one, which rests on the sound waves.", "The dispersion's lines are in the reciprocal axes of the conventional cell, and run from Γ up to the wave that doubles the primitive cell. A point with * is interpolated, which is least sure for the lowest branches, and can make a real mode imaginary. At ζ = 0 the longitudinal modes have their shift for that direction. On a superlattice under 10 Å across, a low mode with * can be off by half or more, as one was in our test of HfVGe.", "Wavevectors q are in the reciprocal axes of the conventional cell.", "The values leave out spin–orbit coupling.", "The remaining notes are on the crystal's structure and ground state.", "The gap in r²SCAN+rVV10 is typically 20 to 30% too narrow, by our tests."], "structure": {"cell": {"a": 8.178, "b": 4.512, "c": 12.079}, "sites": [["Ba", "4c", 0.1869, 0.25, 0.0576], ["Sn", "4c", 0.0744, 0.25, 0.7468], ["O", "4c", 0.4713, 0.25, 0.6027], ["Te", "4c", 0.1472, 0.25, 0.3503]], "relaxed_in": "r²SCAN+rVV10", "starting_structure": "a calculated one from the Open Quantum Materials Database"}, "values": {"has_imaginary_modes": false, "highest_frequency_cm-1": 578, "optical_frequencies_at_gamma_cm-1": [40, 50, 55, 58, 59, 60, 61, 64, 65, 68, 69, 72, 73, 79, 80, 85, 86, 88, 92, 93, 96, 97, 99, 101, 102, 105, 112, 123, 131, 131, 138, 139, 142, 254, 254, 263, 265, 267, 270, 289, 299, 535, 552, 557, 578], "frequencies_at_zone_boundary_cm-1": {"q = (0, 0, 1/2)": [28, 28, 30, 30, 41, 41, 55, 55, 64, 64, 65, 65, 70, 70, 70, 70, 78, 78, 86, 86, 93, 93, 93, 93, 100, 100, 102, 102, 109, 109, 129, 129, 132, 132, 150, 150, 254, 254, 265, 265, 266, 266, 301, 301, 554, 554, 577, 577], "q = (1/2, 0, 1/2)": [31, 31, 41, 41, 43, 43, 53, 53, 59, 59, 71, 71, 73, 73, 80, 80, 86, 86, 87, 87, 95, 95, 96, 96, 97, 97, 100, 100, 113, 113, 126, 126, 141, 141, 142, 142, 254, 254, 266, 266, 270, 270, 305, 305, 543, 543, 567, 567], "q = (1/2, 0, 0)": [40, 40, 41, 41, 48, 48, 54, 54, 57, 57, 59, 59, 68, 68, 83, 83, 89, 89, 89, 89, 93, 93, 94, 94, 98, 98, 101, 101, 120, 120, 124, 124, 137, 137, 143, 143, 254, 254, 266, 266, 269, 269, 308, 308, 539, 539, 568, 568], "q = (0, 1/2, 1/2)": [43, 43, 51, 51, 53, 53, 62, 62, 62, 62, 71, 71, 76, 76, 82, 82, 83, 83, 92, 92, 92, 92, 94, 94, 97, 97, 101, 101, 111, 111, 127, 127, 135, 135, 138, 138, 257, 257, 260, 260, 303, 303, 310, 310, 535, 535, 543, 543], "q = (0, 1/2, 0)": [44, 44, 49, 49, 51, 51, 64, 64, 66, 66, 72, 72, 75, 75, 82, 82, 85, 85, 88, 88, 89, 89, 94, 94, 98, 98, 106, 106, 106, 106, 127, 127, 136, 136, 138, 138, 257, 257, 259, 259, 305, 305, 308, 308, 535, 535, 543, 543], "q = (1/2, 1/2, 1/2)": [48, 48, 48, 48, 56, 56, 56, 56, 67, 67, 67, 67, 81, 81, 81, 81, 89, 89, 89, 89, 93, 93, 93, 93, 100, 100, 100, 100, 120, 120, 120, 120, 138, 138, 138, 138, 257, 257, 257, 257, 305, 305, 305, 305, 538, 538, 538, 538], "q = (1/2, 1/2, 0)": [50, 50, 50, 50, 56, 56, 56, 56, 64, 64, 64, 64, 83, 83, 83, 83, 86, 86, 86, 86, 96, 96, 96, 96, 100, 100, 100, 100, 118, 118, 118, 118, 139, 139, 139, 139, 257, 257, 257, 257, 305, 305, 305, 305, 538, 538, 538, 538]}, "dispersion_cm-1": {"(ζ, 0, 0)": {"ζ = 0": [0, 0, 0, 40, 50, 58, 59, 60, 61, 64, 65, 68, 69, 72, 73, 79, 79, 80, 85, 86, 88, 92, 93, 97, 99, 101, 102, 105, 112, 120, 123, 131, 131, 138, 139, 150, 254, 254, 263, 265, 267, 270, 299, 320, 535, 556, 557, 578], "ζ = 1/4*": [21, 23, 24, 44, 53, 53, 55, 55, 61, 62, 67, 67, 67, 69, 72, 79, 80, 88, 89, 89, 90, 91, 96, 97, 98, 99, 101, 103, 115, 121, 122, 130, 133, 137, 140, 147, 254, 254, 265, 266, 267, 270, 303, 316, 536, 549, 561, 574], "ζ = 1/2": [40, 40, 41, 41, 48, 48, 54, 54, 57, 57, 59, 59, 68, 68, 83, 83, 89, 89, 89, 89, 93, 93, 94, 94, 98, 98, 101, 101, 120, 120, 124, 124, 137, 137, 143, 143, 254, 254, 266, 266, 269, 269, 308, 308, 539, 539, 568, 568]}, "(0, ζ, 0)": {"ζ = 0": [0, 0, 0, 40, 50, 55, 58, 59, 60, 61, 64, 65, 68, 69, 72, 79, 80, 83, 85, 88, 92, 93, 96, 97, 99, 101, 102, 105, 112, 123, 125, 131, 131, 138, 139, 142, 254, 263, 265, 267, 270, 289, 290, 299, 535, 552, 557, 578], "ζ = 1/4*": [36, 37, 47, 49, 53, 54, 57, 58, 62, 67, 69, 70, 72, 74, 74, 77, 83, 90, 91, 92, 92, 94, 95, 98, 99, 100, 104, 105, 107, 114, 120, 130, 131, 132, 136, 137, 254, 258, 262, 268, 292, 300, 301, 301, 535, 536, 547, 559], "ζ = 1/2": [44, 44, 49, 49, 51, 51, 64, 64, 66, 66, 72, 72, 75, 75, 82, 82, 85, 85, 88, 88, 89, 89, 94, 94, 98, 98, 106, 106, 106, 106, 127, 127, 136, 136, 138, 138, 257, 257, 259, 259, 305, 305, 308, 308, 535, 535, 543, 543]}, "(0, 0, ζ)": {"ζ = 0": [0, 0, 0, 40, 50, 55, 58, 59, 60, 61, 64, 65, 68, 69, 72, 73, 79, 81, 85, 86, 88, 92, 93, 96, 97, 101, 102, 103, 105, 112, 126, 131, 131, 138, 142, 156, 254, 254, 263, 265, 267, 270, 289, 310, 552, 557, 576, 578], "ζ = 1/4*": [15, 15, 22, 37, 43, 53, 56, 57, 61, 64, 65, 65, 68, 71, 72, 72, 73, 83, 83, 88, 90, 90, 95, 96, 98, 101, 102, 102, 106, 111, 127, 131, 131, 135, 145, 154, 254, 254, 264, 266, 267, 268, 293, 308, 553, 556, 576, 578], "ζ = 1/2": [28, 28, 30, 30, 41, 41, 55, 55, 64, 64, 65, 65, 70, 70, 70, 70, 78, 78, 86, 86, 93, 93, 93, 93, 100, 100, 102, 102, 109, 109, 129, 129, 132, 132, 150, 150, 254, 254, 265, 265, 266, 266, 301, 301, 554, 554, 577, 577]}}, "density_of_states": {"bin_width_cm-1": 40, "percent_of_modes": [3, 29, 31, 12, 0, 0, 10, 7, 0, 0, 0, 0, 0, 7, 1]}, "mean_frequency_cm-1": 157, "mean_frequency_by_element_cm-1": {"Ba": 94, "Sn": 104, "O": 347, "Te": 82}, "debye_temperature_of_the_mean_frequency_K": 300, "widest_gap_cm-1": 212, "branch_groups": [{"branches": 36, "range_cm-1": [0, 156], "kinetic_energy_percent": {"Te": 33, "Ba": 33, "Sn": 32}}, {"branches": 8, "range_cm-1": [254, 320], "kinetic_energy_percent": {"O": 96}}, {"branches": 4, "range_cm-1": [532, 578], "kinetic_energy_percent": {"O": 90, "Sn": 10}}], "zero_point_energy_meV_per_atom": 29.1, "vibrational_free_energy_meV_per_atom": {"50 K": 28, "100 K": 21, "200 K": -5, "298 K": -41, "600 K": -196, "1000 K": -461}, "vibrational_entropy_J_per_K_mol_atoms": {"50 K": 7.3, "100 K": 17.6, "200 K": 31.3, "298 K": 40.3, "600 K": 57.0, "1000 K": 69.6}, "isochoric_heat_capacity_J_per_K_mol_atoms": {"50 K": 11.6, "100 K": 17.6, "200 K": 21.7, "298 K": 23.2, "600 K": 24.4, "1000 K": 24.8}, "isochoric_specific_heat_at_298_K_J_per_g_K": 0.232, "mean_on_site_force_constant_N_per_m": {"Ba": 83, "Sn": 132, "O": 132, "Te": 56}, "rms_displacement_along_one_axis_at_298_K_Å": {"Ba": 0.106, "Sn": 0.116, "O": 0.109, "Te": 0.113}, "rms_displacement_along_one_axis_at_0_K_Å": {"Ba": 0.04, "Sn": 0.043, "O": 0.062, "Te": 0.043}, "rms_displacement_by_axis_at_298_K_Å": {"Ba": {"a": 0.116, "b": 0.097, "c": 0.103}, "Sn": {"a": 0.123, "b": 0.114, "c": 0.11}, "O": {"a": 0.118, "b": 0.106, "c": 0.103}, "Te": {"a": 0.126, "b": 0.101, "c": 0.11}}}, "ground_state": {"method": "r²SCAN+rVV10", "program": "dft", "energy_above_hull_meV_per_atom": 44, "magnetic_order": "none"}, "notes_on_the_results": {"notes": ["The optical frequencies at Γ are without the shift of the longitudinal modes, which takes none above the highest.", "The zone's boundary is listed only where a wave doubles the cell. The softest mode there has 40% of its kinetic energy on Te, 32% on Sn and 26% on Ba, and moves the atoms mostly along a."]}, "run_times": {"this_property": ["r²SCAN+rVV10 single point (16 atoms, 64 k-points): 30 s on 4 vCPUs (AMD EPYC).", "r²SCAN+rVV10 single point, 64 runs: from 13 s (16 atoms, 64 k-points) to 55 s (32 atoms, 32 k-points) on 16 vCPUs, summing to 32 min.", "r²SCAN DFPT permittivity and Born charges with their ground state (16 atoms, 48 k-points, 240-point k-mesh for the density and further k-points of its own for the field's response): 2.5 min on 16 vCPUs (AMD EPYC).", "phonopy, phonon spectrum and thermal properties from given force constants (16 atoms): 4 s on 4 vCPUs (AMD EPYC).", "phonopy, phonon density of states from given force constants (16 atoms): 3 s on 4 vCPUs (AMD EPYC).", "phonopy, phonon dispersion from given force constants (16 atoms): 2 s on 4 vCPUs (AMD EPYC).", "Together these used 9.3 vCPU-hours."]}}